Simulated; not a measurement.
{"formula": "MgV6O5F19", "space_group": "P1", "property": "band gap", "method": {"name": "HSE06, without phonons or spin–orbit coupling", "program": "dft", "known_error": "In our tests on seven magnetic oxides of Ti or V, HSE06's gap was 0.9 to 2.2 eV wider than the measured one."}, "notes": ["Whether the gap is direct is judged in the zone of the magnetic cell, which is twice as large as the crystal's primitive cell and folds its bands.", "Excitations within a partly filled d shell can absorb light far below this gap.", "The remaining notes are on the crystal's structure and ground state.", "r²SCAN+U+rVV10 can choose the wrong magnetic order, or give one to a crystal that really has none.", "A U can give moments to a compound with one d electron that really has none, as it does the metal SrVO₃, and VO₂, whose ions really pair."], "caution": "The crystal's structure or ground state is in some doubt; see the notes after the results.", "values": {"band_gap_eV": 2.73, "gap_type": "indirect, but nearly direct", "least_direct_gap_eV": 2.76, "sizes_of_the_largest_moments_within_atomic_spheres_μB": {"V": 0.79}}, "structure": {"cell": {"a": 5.431, "b": 5.384, "c": 13.021, "alpha": 102.1, "beta": 89.82, "gamma": 91.32}, "sites": [["Mg", "1a", -0.0051, 0.002, -0.0199], ["V", "1a", 0.237, 0.6289, 0.8013], ["V", "1a", 0.2697, 0.3654, 0.1684], ["V", "1a", 0.2681, 0.9266, 0.4856], ["V", "1a", 0.6652, 0.1532, 0.8023], ["V", "1a", 0.7311, 0.8266, 0.1673], ["V", "1a", 0.7747, 0.4336, 0.4835], ["O", "1a", 0.4961, 0.5846, 0.1652], ["O", "1a", 0.4639, 0.9232, 0.8068], ["O", "1a", 0.4974, 0.4112, 0.8023], ["O", "1a", 0.4481, 0.7066, 0.4918], ["O", "1a", 1.0024, 0.2572, 0.479], ["F", "1a", 0.0085, 0.373, 0.8099], ["F", "1a", -0.0096, 0.0808, 0.1405], ["F", "1a", -0.0334, 0.756, 0.491], ["F", "1a", 0.2476, 0.0868, 0.6162], ["F", "1a", 0.2063, 0.369, 0.3007], ["F", "1a", 0.2356, 0.7286, 0.9468], ["F", "1a", 0.2427, 0.2627, 0.0188], ["F", "1a", 0.2068, 0.6085, 0.6691], ["F", "1a", 0.2441, 0.9063, 0.3507], ["F", "1a", 0.5215, 0.1917, 0.4769], ["F", "1a", 0.4892, 0.0772, 0.1631], ["F", "1a", 0.7243, 0.4537, 0.3532], ["F", "1a", 0.7603, 0.0687, 0.673], ["F", "1a", 0.7448, 0.77, 0.0227], ["F", "1a", 0.7451, 0.2232, 0.9443], ["F", "1a", 0.7265, 0.5433, 0.6173], ["F", "1a", 0.7734, 0.9387, 0.2988], ["F", "1a", 0.9905, 0.5905, 0.1628], ["F", "1a", 0.9634, 0.8777, 0.8255]], "relaxed_in": "r²SCAN+U+rVV10 (U = 1 eV on V)", "starting_structure": "a calculated one from the Materials Project"}, "ground_state": {"method": "r²SCAN+U+rVV10", "program": "dft", "energy_above_hull_meV_per_atom": 48, "band_gap_eV": 0.93, "magnetic_order": "antiferromagnetic"}, "notes_on_the_results": {"notes": ["The remaining notes are on the crystal's structure and ground state.", "The crystal's relaxation moved far from the starting structure.", "Another structure of this formula, one from the Materials Project in space group P1 too but with its atoms arranged differently, lies 9 meV per atom below the crystal."]}, "run_times": {"this_property": ["HSE06 single point with band energies (62 atoms, 8 k-points, bands at 5 k-points, spin-polarised): 7.6 min on 32 vCPUs (Intel Xeon)."]}}